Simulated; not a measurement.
{"formula": "CaGeVO5", "space_group": "C2/c", "property": "band gap and magnetic moments under pressure", "method": {"name": "r²SCAN+U (U = 1 eV on V), from cells of slightly less and more volume with the shape and atoms relaxed, at 0 K", "program": "dft", "known_error": "In our tests of r²SCAN on nine mostly stiff crystals without moments, the gap's dE/d ln V was on average 1.0 eV from the measured one and its dE/dP 7 meV per GPa, though a soft crystal's error per GPa can be many times that, and those tests say nothing of a magnet's slopes."}, "notes": ["The remaining notes are on the crystal's structure and ground state.", "r²SCAN+U can choose the wrong magnetic order, or give one to a crystal that really has none.", "A U can give moments to a compound with one d electron that really has none, as it does the metal SrVO₃, and VO₂, whose ions really pair."], "caution": "Some of these results are doubtful; see the notes after them.", "values": {"gap_slope_with_pressure_meV_per_GPa": -15.4, "gap_slope_with_log_volume_eV": 1.89, "least_direct_gap_slope_with_log_volume_eV": 1.86, "log_moment_slope_with_log_volume": 0.27, "hydrostatic_bulk_modulus_GPa": 123}, "structure": {"cell": {"a": 6.646, "b": 8.853, "c": 7.005, "beta": 113.39}, "sites": [["Ca", "4e", 0, 0.3284, 0.25], ["Ge", "4e", 0, 0.6831, 0.25], ["V", "4a", 0, 0, 0], ["O", "4e", 0, 0.0596, 0.25], ["O", "8f", 0.1081, 0.2069, 0.6053], ["O", "8f", 0.1898, 0.4426, 0.9208]], "relaxed_in": "r²SCAN+U (U = 1 eV on V)", "starting_structure": "a calculated one from the Alexandria database"}, "ground_state": {"method": "r²SCAN+U", "program": "dft", "energy_above_hull_meV_per_atom": 13, "band_gap_eV": 0.89, "magnetic_order": "antiferromagnetic"}, "notes_on_the_results": {"notes": ["With 2% less and more volume (steps of 0.02 in ln V), and the shape and atoms relaxed, in the same magnetic order, the pressure changes by +2.57 and −2.35 GPa, which is a bulk modulus of 123 GPa. Each 1% of volume changes a by 0.52%, b by 0.23% and c by 0.37%, and the angles too.", "The r²SCAN+U gap changes by −36 meV when squeezed and by +40 meV when stretched, so dE/d ln V is 1.89 eV and dE/dP is −15.4 meV per GPa.", "The least direct gap changes by −36 meV when squeezed and by +38 meV when stretched, so its dE/d ln V is 1.86 eV and its dE/dP is −15.1 meV per GPa.", "The integral of the spin density's size, which is 0.15 μB per atom, changes by −0.53% when squeezed and by +0.56% when stretched, so d ln m/d ln V is 0.27.", "In this method a strain lowers the structure's energy, so it is mechanically unstable, and these results are for it with its symmetry kept."]}, "run_times": {"this_property": ["r²SCAN+U relaxation in a fixed cell, 7 runs (32 atoms, 120 k-points, spin-polarised): from 45 s (2 steps) to 85 s (5 steps) on 16 vCPUs (AMD EPYC), summing to 7.2 min.", "r²SCAN+U single point with band energies, 3 runs (32 atoms, 120 k-points, bands at 34 k-points, spin-polarised): 34 to 37 s each on 16 vCPUs (AMD EPYC), summing to 1.8 min.", "Together these used 2.4 vCPU-hours."]}}